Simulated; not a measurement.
{"formula": "Ce6NiBr10", "space_group": "P-1", "property": "relaxed structure and formation energy", "method": {"name": "r²SCAN+rVV10", "program": "dft", "known_error": "On compounds with a large volume per atom in our tests, it missed measured formation enthalpies by 0.06 eV per atom and volumes by 1.7% on average. Its competing phases and elements may have used any of our builds. Put on one zero, their energies agreed within 0.13 meV per atom in nine of ten, but about one magnetic run in fifty ended in another state."}, "notes": ["The hull is built from a list of measured and predicted phases of these elements, in the same method. Most of those were relaxed by a learned potential and then loosely by DFT, which in a few left the potential's cell as it was.", "In our tests the cohesive energies of 22 transition metals missed by 0.4 eV per atom on average, and a compound carries its elements' errors in proportion.", "A label such as Ce1 counts that element's sites, in the structure's order.", "Our list of phases has no other structure of this formula, so none was compared.", "r²SCAN leaves the 4f electron of trivalent Ce at the Fermi level, which can make an insulator a metal. A partly filled 4f shell has several states in r²SCAN, and a calculation can end in one that is up to 0.1 eV per atom above the lowest.", "Its gap is called direct or indirect in the zone of the magnetic cell, which is twice as large as the crystal's primitive cell and folds its bands.", "Beside the open 4f shell of trivalent Ce, Eu or Yb, the gap in r²SCAN+rVV10 usually opens at the 4f levels, and was 4 to 8 times too narrow in our tests on five oxides.", "r²SCAN+rVV10 can choose the wrong magnetic order, or give one to a crystal that really has none.", "The moment on Ce is the spin alone, without the orbital moment, which opposes the spin and is usually larger."], "caution": "Some of these results are doubtful; see the notes after them.", "values": {"formation_energy_eV_per_atom": -1.75, "energy_above_hull_meV_per_atom": 40, "cohesive_energy_eV_per_atom": 4.44, "band_gap_eV": 0.26, "gap_is_direct": true, "least_direct_gap_eV": 0.26, "density_g_per_cm3": 4.89, "volume_Å3_per_atom": 33.91, "magnetic_order": "antiferromagnetic", "kind_of_order_is_decided_in_this_method": false, "net_moment_μB_per_formula_unit": 0.0, "dimensions_of_bonding": 3, "is_polar": false, "nearest_neighbours_Å": {"Ce–Ni": 2.76, "Ce–Br": 2.92}, "neighbours": {"Ce1": "1 Ni at 2.80 Å, 5 Br at 2.92 to 3.11 Å and 3 Ce (1 at 3.85, 1 at 3.92 and 1 at 3.94 Å)", "Ce2": "1 Ni at 2.76 Å and 5 Br at 3.00 to 3.11 Å", "Ce3": "1 Ni at 2.80 Å, 5 Br at 2.92 to 3.14 Å and 4 Ce at 3.85 to 4.07 Å", "Ni": "6 Ce (2 at 2.76 and 4 at 2.80 Å) [octahedron, angles 87 to 93°]", "Br1 and Br2": "3 Ce at 3.00 to 3.14 Å", "Br3": "3 Ce (1 at 2.98, 1 at 3.01 and 1 at 3.11 Å)", "Br4": "2 Ce at 2.92 Å (82° apart)", "Br5": "4 Ce (1 at 3.06, 1 at 3.11 and 2 at 3.12 Å)"}, "lowest_mixture_of_other_formulas": [{"formula": "Ce2Br5", "space_group": "P2_1/m", "share_of_atoms": 0.824, "formation_energy_eV_per_atom": -2.117, "structure_is_from": "the Materials Project"}, {"formula": "CeNi", "space_group": "Fd-3m", "share_of_atoms": 0.118, "formation_energy_eV_per_atom": -0.394, "structure_is_from": "Alexandria"}, {"formula": "Ce", "share_of_atoms": 0.059}], "energy_above_that_mixture_meV_per_atom": 40}, "structure": {"cell": {"a": 7.573, "b": 9.379, "c": 9.461, "alpha": 110.98, "beta": 107.63, "gamma": 97.38}, "sites": [["Ce", "2i", 0.0154, 0.8904, 0.6878], ["Ce", "2i", 0.1294, 0.752, 0.0448], ["Ce", "2i", 0.3763, 0.1952, 0.1498], ["Ni", "1a", 0, 0, 0], ["Br", "2i", 0.0936, 0.8301, 0.3698], ["Br", "2i", 0.1882, 0.6276, 0.725], ["Br", "2i", 0.2657, 0.4613, 0.0746], ["Br", "2i", 0.3909, 0.2833, 0.4833], ["Br", "2i", 0.4429, 0.0787, 0.8217]], "relaxed_in": "r²SCAN+rVV10", "before_relaxation": {"source": "a guess, made by putting other elements into another crystal's structure, and relaxing or resizing it with learned potentials", "space_group": "P-1", "cell": {"a": 7.608, "b": 9.53, "c": 9.532, "alpha": 108.87, "beta": 105.92, "gamma": 96.91}, "sites": [["Ce", "2i", 0.0327, 0.904, 0.701], ["Ce", "2i", 0.1259, 0.7481, 0.0467], ["Ce", "2i", 0.3753, 0.1841, 0.1422], ["Ni", "1a", 0, 0, 0], ["Br", "2i", 0.0927, 0.8286, 0.3712], ["Br", "2i", 0.1998, 0.6375, 0.7373], ["Br", "2i", 0.2586, 0.462, 0.0951], ["Br", "2i", 0.3512, 0.2786, 0.4582], ["Br", "2i", 0.4509, 0.0882, 0.8212]]}}, "notes_on_the_results": {"notes": ["DFT reaches this structure both by itself and after a learned potential has taken the relaxation's first steps. No distortion of lower symmetry was looked for, except any that an order of spins or orbitals brings, so the crystal may be unstable against one.", "Through its 5 Br, Ce1 shares edges with 2 Ce, and corners with 6 Ce (Ce–Br–Ce 81 to 177°). Through its 5 Br, Ce2 shares edges with 2 Ce, and corners with 7 Ce (Ce–Br–Ce 80 to 177°). Through its 5 Br, Ce3 shares edges with 3 Ce, and corners with 5 Ce (Ce–Br–Ce 80 to 171°). That count leaves out Ni.", "The formation energy is relative to fcc Ce, ferromagnetic fcc Ni and solid Br₂.", "The magnetic order is undecided, since the states that were compared may fill their orbitals differently."]}, "run_times": {"relaxation_and_ground_state": ["The learned potential PET-OMat, first guess at the structure, which DFT may not use (17 atoms): 7 s on 4 vCPUs (Intel Xeon).", "r²SCAN+rVV10 single point, 56 runs: from 27 s (34 atoms, 24 k-points, spin-polarised, light settings) to 8.8 min (17 atoms, 210 k-points, spin-polarised) on 16 vCPUs (Intel Xeon), summing to 81 min.", "r²SCAN+rVV10 relaxation, 3 runs (17 atoms, spin-polarised): from 29 s (18 k-points, 4 steps) to 6.6 min (80 k-points, 4 steps) on 16 vCPUs (Intel Xeon), summing to 8.6 min.", "r²SCAN+rVV10 single point with band energies, 3 runs (34 atoms, 105 k-points, spin-polarised): from 6.7 min (bands at 82 k-points) to 11 min (bands at 45 k-points) on 16 vCPUs (Intel Xeon), summing to 26 min.", "Together these used 31 vCPU-hours."]}}